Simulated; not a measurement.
{"series": "Wet etching of SiF₃–OPO(OH)₂, with 3 further water molecules", "what_changes": "the etchant", "about": "These values are gathered from the members' own records, and the series may have further members that aren't given here. A pair of members is compared in the methods that have both. The methods disagree on it if two put it in opposite orders, each by more than any stated margin, and it's otherwise too close to tell if one is within that margin. Signs are counted likewise. A percentage is null where the mean size is within the margin. Agreement between methods doesn't show that they're right.", "quantities": [{"quantity": "the free-energy barrier at 25 °C, in kJ/mol, as the largest rise from the separate reactants, their complex or an intermediate", "methods_and_checks": ["Each cluster is a free molecule, whose name gives the bond that breaks after a dash, or as atoms 1 and 2 of its SMILES, and one step's rate isn't a film's etch rate. The functionals' values are def2-TZVPD single points by PySCF 2.15.1, in SMD water unless another continuum is named, on B3LYP-D4's structures, which a learned potential proposed, and with B3LYP-D4's vibrations. Any CCSD(T) is Psi4 1.11's DLPNO, with MP2's correction to the basis limit and ωB97M-V's solvation. The separate reactants are the cluster alone, and the etchant with its waters, each at 1 mol/L but for water, which is pure. Every method's barrier is along the path whose top is the lowest found by ωB97M-V, though it may start from a minimum beside that path, and every method's highest free energy is on that same path, which needn't be the lowest by the other methods. These calculations missed their check against measurements. ωB97M-V's barriers are 13 kJ/mol (17%) off on average for molecules in water, and order 49 of 53 clearly different pairs rightly, but its differences are about as far off as the measured ones are large. Against films' etch rates it's 27 kJ/mol (30%) off for Si, Ge and their compounds, and 44 (54%) too low for metals' oxides. It orders only 24 of 35 clear pairs of films rightly, and wrongly makes nitride faster than silica in dilute HF, and Ge slower than Si in H₂O₂.", {"for": ["OH⁻", "H₃O⁺ (hydrolysis)", "water, helped by H₃PO₄"], "about": "Water's own path also runs in such a bath, so a barrier above water's doesn't mean that this etchant slows the step."}, {"for": ["H₃O⁺ (hydrolysis)"], "about": "H₃O⁺ has to stay beside the bond, and one of its own few waters attacks, so its barrier is probably higher than in a bath. "}, {"for": ["HF with H₃O⁺"], "about": "The etchant's parts start together, and the cost of bringing them together from a dilute bath is left out."}], "members": [{"member": "water", "note": "Associative.", "ωB97M-V": 20.9, "PBE0-D3(BJ)": 24.8, "r²SCAN-D4": 22.5, "LC-ωPBE-D3(BJ)": 29.4, "ωB97M-V in C-PCM": 19.1}, {"member": "OH⁻", "note": "Associative.", "ωB97M-V": 28.3, "PBE0-D3(BJ)": 25.7, "r²SCAN-D4": 23.9, "LC-ωPBE-D3(BJ)": 32.7, "ωB97M-V in C-PCM": 28.1}, {"member": "H₃O⁺ (hydrolysis)", "note": "Associative.", "ωB97M-V": 35.6, "PBE0-D3(BJ)": 29.9, "r²SCAN-D4": 28.1, "LC-ωPBE-D3(BJ)": 36.2, "ωB97M-V in C-PCM": 37.9}, {"member": "HF", "note": "Associative. Its record lists a doubt.", "ωB97M-V": 39.5, "PBE0-D3(BJ)": 38.9, "r²SCAN-D4": 36.4, "LC-ωPBE-D3(BJ)": 38.7, "ωB97M-V in C-PCM": 48.8}, {"member": "F⁻", "note": "Associative.", "ωB97M-V": 37.2, "PBE0-D3(BJ)": 32.6, "r²SCAN-D4": 30.0, "LC-ωPBE-D3(BJ)": 36.8, "ωB97M-V in C-PCM": 37.5}, {"member": "HF₂⁻", "note": "Associative.", "ωB97M-V": 30.7, "PBE0-D3(BJ)": 31.4, "r²SCAN-D4": 35.8, "LC-ωPBE-D3(BJ)": 35.9, "ωB97M-V in C-PCM": 34.7}, {"member": "HF with H₃O⁺", "note": "Associative. Its zero leaves out the coming together of HF and H₃O⁺ from a dilute bath, whose free energy is +21 kJ/mol by ωB97M-V at 1 mol/L, from three waters round each.", "ωB97M-V": 28.4, "PBE0-D3(BJ)": 26.2, "r²SCAN-D4": 23.6, "LC-ωPBE-D3(BJ)": 26.4, "ωB97M-V in C-PCM": 29.5}, {"member": "H₃PO₄", "note": "Associative.", "ωB97M-V": 46.5, "PBE0-D3(BJ)": 36.0, "r²SCAN-D4": 35.5, "LC-ωPBE-D3(BJ)": 49.2, "ωB97M-V in C-PCM": 44.1}, {"member": "water, helped by H₃PO₄", "note": "Associative.", "ωB97M-V": 43.7, "PBE0-D3(BJ)": 30.8, "r²SCAN-D4": 34.1, "LC-ωPBE-D3(BJ)": 47.3, "ωB97M-V in C-PCM": 59.0}], "agreement": {"margin": 4.0, "all methods": {"on_each_member's_sign": {"agree": 9, "disagree": 0}, "on_each_pair's_order": {"agree": 15, "disagree": 5, "too_close_to_tell": 16}}, "PBE0-D3(BJ) against ωB97M-V": {"on_each_member's_sign": {"agree": 9, "disagree": 0}, "on_each_pair's_order": {"agree": 18, "disagree": 1, "too_close_to_tell": 17}, "mean_difference": -3.83, "mean_absolute_difference_as_percent_of_the_mean_size": 14.1, "mean_absolute_difference_in_changes_between_members_as_percent_of_their_mean_size": 64.0}, "r²SCAN-D4 against ωB97M-V": {"on_each_member's_sign": {"agree": 9, "disagree": 0}, "on_each_pair's_order": {"agree": 20, "disagree": 2, "too_close_to_tell": 14}, "mean_difference": -4.54, "mean_absolute_difference_as_percent_of_the_mean_size": 17.5, "mean_absolute_difference_in_changes_between_members_as_percent_of_their_mean_size": 61.8}, "LC-ωPBE-D3(BJ) against ωB97M-V": {"on_each_member's_sign": {"agree": 9, "disagree": 0}, "on_each_pair's_order": {"agree": 23, "disagree": 0, "too_close_to_tell": 13}, "mean_difference": 2.42, "mean_absolute_difference_as_percent_of_the_mean_size": 9.1, "mean_absolute_difference_in_changes_between_members_as_percent_of_their_mean_size": 40.9}, "ωB97M-V in C-PCM against ωB97M-V": {"on_each_member's_sign": {"agree": 9, "disagree": 0}, "on_each_pair's_order": {"agree": 26, "disagree": 1, "too_close_to_tell": 9}, "mean_difference": 3.1, "mean_absolute_difference_as_percent_of_the_mean_size": 11.8, "mean_absolute_difference_in_changes_between_members_as_percent_of_their_mean_size": 64.6}}}, {"quantity": "the path's highest free energy above the separate reactants at 25 °C, in kJ/mol", "methods_and_checks": ["Each cluster is a free molecule, whose name gives the bond that breaks after a dash, or as atoms 1 and 2 of its SMILES, and one step's rate isn't a film's etch rate. The functionals' values are def2-TZVPD single points by PySCF 2.15.1, in SMD water unless another continuum is named, on B3LYP-D4's structures, which a learned potential proposed, and with B3LYP-D4's vibrations. Any CCSD(T) is Psi4 1.11's DLPNO, with MP2's correction to the basis limit and ωB97M-V's solvation. The separate reactants are the cluster alone, and the etchant with its waters, each at 1 mol/L but for water, which is pure. Every method's barrier is along the path whose top is the lowest found by ωB97M-V, though it may start from a minimum beside that path, and every method's highest free energy is on that same path, which needn't be the lowest by the other methods. These calculations missed their check against measurements. ωB97M-V's barriers are 13 kJ/mol (17%) off on average for molecules in water, and order 49 of 53 clearly different pairs rightly, but its differences are about as far off as the measured ones are large. Against films' etch rates it's 27 kJ/mol (30%) off for Si, Ge and their compounds, and 44 (54%) too low for metals' oxides. It orders only 24 of 35 clear pairs of films rightly, and wrongly makes nitride faster than silica in dilute HF, and Ge slower than Si in H₂O₂.", {"for": ["OH⁻", "H₃O⁺ (hydrolysis)", "water, helped by H₃PO₄"], "about": "Water's own path also runs in such a bath, so a barrier above water's doesn't mean that this etchant slows the step."}, {"for": ["H₃O⁺ (hydrolysis)"], "about": "H₃O⁺ has to stay beside the bond, and one of its own few waters attacks, so its barrier is probably higher than in a bath. "}, {"for": ["HF with H₃O⁺"], "about": "The etchant's parts start together, and the cost of bringing them together from a dilute bath is left out."}], "members": [{"member": "water", "ωB97M-V": -3.9, "PBE0-D3(BJ)": -5.5, "r²SCAN-D4": -10.6, "LC-ωPBE-D3(BJ)": -3.1, "ωB97M-V in C-PCM": 7.4}, {"member": "OH⁻", "ωB97M-V": -85.2, "PBE0-D3(BJ)": -81.4, "LC-ωPBE-D3(BJ)": -80.7}, {"member": "H₃O⁺ (hydrolysis)", "ωB97M-V": 26.8, "PBE0-D3(BJ)": 25.3, "r²SCAN-D4": 21.8, "LC-ωPBE-D3(BJ)": 29.0, "ωB97M-V in C-PCM": 37.9}, {"member": "HF", "ωB97M-V": 1.6, "PBE0-D3(BJ)": -1.0, "r²SCAN-D4": -7.9, "LC-ωPBE-D3(BJ)": 2.5, "ωB97M-V in C-PCM": 8.7}, {"member": "F⁻", "ωB97M-V": -23.8, "PBE0-D3(BJ)": -27.8, "r²SCAN-D4": -31.7, "LC-ωPBE-D3(BJ)": -21.0, "ωB97M-V in C-PCM": -28.5}, {"member": "HF₂⁻", "ωB97M-V": -4.0, "PBE0-D3(BJ)": -8.4, "r²SCAN-D4": -15.4, "LC-ωPBE-D3(BJ)": 0.9, "ωB97M-V in C-PCM": -11.1}, {"member": "HF with H₃O⁺", "ωB97M-V": 19.3, "PBE0-D3(BJ)": 18.6, "r²SCAN-D4": 11.7, "LC-ωPBE-D3(BJ)": 22.8, "ωB97M-V in C-PCM": 29.5}, {"member": "H₃PO₄", "ωB97M-V": 4.2, "PBE0-D3(BJ)": -1.5, "r²SCAN-D4": -8.0, "LC-ωPBE-D3(BJ)": 2.7, "ωB97M-V in C-PCM": 9.1}, {"member": "water, helped by H₃PO₄", "ωB97M-V": 4.1, "PBE0-D3(BJ)": -5.1, "r²SCAN-D4": -9.8, "LC-ωPBE-D3(BJ)": 0.4, "ωB97M-V in C-PCM": 17.5}]}, {"quantity": "the free energy of the whole reaction with the neutral reagent, between separate molecules with no explicit water at 25 °C, in kJ/mol", "methods_and_checks": ["Each cluster is a free molecule, whose name gives the bond that breaks after a dash, or as atoms 1 and 2 of its SMILES, and one step's rate isn't a film's etch rate. The functionals' values are def2-TZVPD single points by PySCF 2.15.1, in SMD water unless another continuum is named, on B3LYP-D4's structures, which a learned potential proposed, and with B3LYP-D4's vibrations. Any CCSD(T) is Psi4 1.11's DLPNO, with MP2's correction to the basis limit and ωB97M-V's solvation. The separate reactants are the cluster alone, and the etchant with its waters, each at 1 mol/L but for water, which is pure.", "Against eight measured equilibria, ωB97M-V's net reactions are 28 kJ/mol (109%) too favourable for the four in which HF replaces a borate's OH, and 6 (47%) off on average for the rest.", {"for": ["HF"], "about": "Against the NBS tables (Wagman et al., J. Phys. Chem. Ref. Data 11, Suppl. 2, 1982), ωB97M-V in SMD hydrates a lone HF 14 kJ/mol (43%) too weakly, and a water 4 kJ/mol (16%) too strongly, which by itself makes the side with HF too high."}], "members": [{"member": "water", "ωB97M-V": -24.4, "PBE0-D3(BJ)": -24.0, "r²SCAN-D4": -24.9, "LC-ωPBE-D3(BJ)": -23.0, "CCSD(T)": -22.6, "ωB97M-V in C-PCM": -25.2}, {"member": "HF", "ωB97M-V": -36.2, "PBE0-D3(BJ)": -34.7, "r²SCAN-D4": -39.6, "LC-ωPBE-D3(BJ)": -32.5, "CCSD(T)": -36.9, "ωB97M-V in C-PCM": -34.5}], "agreement": {"margin": 4.0, "all methods": {"on_each_member's_sign": {"agree": 2, "disagree": 0}, "on_each_pair's_order": {"agree": 1, "disagree": 0}}, "PBE0-D3(BJ) against ωB97M-V": {"on_each_member's_sign": {"agree": 2, "disagree": 0}, "on_each_pair's_order": {"agree": 1, "disagree": 0}, "mean_difference": 0.95, "mean_absolute_difference_as_percent_of_the_mean_size": 3.1, "mean_absolute_difference_in_changes_between_members_as_percent_of_their_mean_size": 9.3}, "r²SCAN-D4 against ωB97M-V": {"on_each_member's_sign": {"agree": 2, "disagree": 0}, "on_each_pair's_order": {"agree": 1, "disagree": 0}, "mean_difference": -1.95, "mean_absolute_difference_as_percent_of_the_mean_size": 6.4, "mean_absolute_difference_in_changes_between_members_as_percent_of_their_mean_size": 24.6}, "LC-ωPBE-D3(BJ) against ωB97M-V": {"on_each_member's_sign": {"agree": 2, "disagree": 0}, "on_each_pair's_order": {"agree": 1, "disagree": 0}, "mean_difference": 2.55, "mean_absolute_difference_as_percent_of_the_mean_size": 8.4, "mean_absolute_difference_in_changes_between_members_as_percent_of_their_mean_size": 19.5}, "CCSD(T) against ωB97M-V": {"on_each_member's_sign": {"agree": 2, "disagree": 0}, "on_each_pair's_order": {"agree": 1, "disagree": 0}, "mean_difference": 0.55, "mean_absolute_difference_as_percent_of_the_mean_size": 4.1, "mean_absolute_difference_in_changes_between_members_as_percent_of_their_mean_size": 21.2}, "ωB97M-V in C-PCM against ωB97M-V": {"on_each_member's_sign": {"agree": 2, "disagree": 0}, "on_each_pair's_order": {"agree": 1, "disagree": 0}, "mean_difference": 0.45, "mean_absolute_difference_as_percent_of_the_mean_size": 4.1, "mean_absolute_difference_in_changes_between_members_as_percent_of_their_mean_size": 21.2}}}]}